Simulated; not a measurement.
{"formula": "FeI2Br", "space_group": "Imm2", "property": "electric field gradients and quadrupole couplings", "method": {"name": "r²SCAN+U+rVV10 (U = 2.5 eV on Fe)", "program": "dft", "known_error": "In our tests on 74 crystals, none a known magnet or with a U, 83 quadrupole couplings lay typically 10% from the measured ones, but small ones can be far off, and in four salts with nearly degenerate d orbitals Fe's Mössbauer splittings were mostly 1.6 to 3 times too large."}, "notes": ["The gradients are for atoms at rest. Vzz is the tensor's principal value of largest size. A coupling is the size of eQVzz/h, for the isotope's tabulated quadrupole moment Q (Stone, IAEA, INDC(NDS)-0833, 2021).", "Spin–orbit coupling is left out, which can move the gradients at and beside I. In our tests it moved some heavy elements' by next to nothing, and Bi's in Bi₂Se₃ by over half.", "The gradients are those of the magnetic state, whose order, uneven filling of the orbitals or slight distortion can give a site a gradient or an asymmetry that the structure's symmetry forbids. Where it makes a site's atoms differ, the largest is given. An NQR line leaves out the hyperfine field of that order, which would split it.", "The remaining notes are on the crystal's structure and ground state.", "A non-collinear magnetic order, of which none was calculated, may be lower.", "In our tests on five chlorides and bromides, the gap in r²SCAN with a U was up to 1.5 eV too narrow.", "r²SCAN+U+rVV10 can choose the wrong magnetic order, or give one to a crystal that really has none."], "values": {"sites": {"Fe": {"Vzz_1e21_V_per_m2": 1.67, "asymmetry": 0.24}, "I": {"Vzz_1e21_V_per_m2": -37.3, "asymmetry": 0.16, "isotope": "127I", "quadrupole_coupling_size_MHz": 620, "highest_NQR_line_MHz": 185}, "Br": {"Vzz_1e21_V_per_m2": 23.2, "asymmetry": 0.11, "Vzz_axis": "along c (towards a neighbouring Fe)", "isotope": "79Br", "quadrupole_coupling_size_MHz": 173, "highest_NQR_line_MHz": 86.7}}}, "structure": {"cell": {"a": 3.826, "b": 11.732, "c": 6.095}, "sites": [["Fe", "2a", 0, 0, 0], ["I", "4d", 0, 0.3416, 0.3919], ["Br", "2a", 0, 0, 0.3795]], "relaxed_in": "r²SCAN+U+rVV10 (U = 2.5 eV on Fe)", "starting_structure": "a calculated one from the Alexandria database"}, "ground_state": {"method": "r²SCAN+U+rVV10", "program": "dft", "energy_above_hull_meV_per_atom": 137, "magnetic_order": "antiferromagnetic"}, "notes_on_the_results": {"notes": ["By Löwdin's projections, Br's p orbital along the axis of Vzz holds 1.71 electrons, and the two across it 1.89 each on average. These counts move charge from anions to cations, so they compare only between sites with like neighbours, and to about 0.03 electron. In our tests an imbalance of under 0.2 electron followed the gradient poorly."]}, "run_times": {"this_property": ["r²SCAN+U+rVV10 single point with electric field gradients (8 atoms, 150 k-points, spin-polarised): 41 s on 16 vCPUs (Intel Xeon).", "r²SCAN+U+rVV10 single point (8 atoms, 150 k-points, spin-polarised): 55 s on 16 vCPUs (Intel Xeon).", "Together these used 26 vCPU-minutes."]}}